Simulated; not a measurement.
{"formula": "GaTe", "space_group": "C2/m", "property": "the optical frequencies, with the atoms that move in each", "method": {"name": "lattice dynamics at Γ, starting from the crystal as relaxed in BEEF-vdW", "program": "VASP 6.6.1", "run_in": "BEEF-vdW", "as_run": ["VASP calculated the vibrations at Γ from displacements in BEEF-vdW, for the relaxed crystal."], "in_general": "The harmonic frequencies at the zone centre of the primitive cell are calculated in the ground state's own method and magnetic order, for a metal or an insulator. They leave out the longitudinal shift, anharmonicity and the rest of the zone, so they can't show that a crystal is stable. Against 15 or more crystals' measurements, r²SCAN's and HSE06's highest frequency was typically 2 or 3% off, more if soft. Our DFT code gives the force constants, or VASP the forces on displaced atoms, from which our own scripts take them. The scripts impose the crystal's symmetry and the acoustic sum rule, and find the modes."}, "notes": ["VASP calculated the vibrations at Γ from displacements in BEEF-vdW, for the relaxed crystal."], "structure": {"cell": {"a": 18.738, "b": 4.184, "c": 11.033, "beta": 107.62}, "sites": [["Ga", "4i", 0.0624, 0, 0.0835], ["Ga", "4i", 0.2642, 0, 0.697], ["Ga", "4i", 0.3613, 0, 0.5855], ["Te", "4i", 0.044, 0, 0.3222], ["Te", "4i", 0.3329, 0, 0.3297], ["Te", "4i", 0.3493, 0, 0.945]], "relaxed_in": "BEEF-vdW", "starting_structure": "a measured one from the Crystallography Open Database"}, "values": {"lowest_optical_vibration_at_Γ_in_cm⁻¹": 37, "highest_vibration_at_Γ_without_the_longitudinal_shift_in_cm⁻¹": 262}, "notes_on_the_results": {"notes": ["Optical vibrations at Γ in cm⁻¹, each with the element that has the largest share of its kinetic energy: 37 (65% Te), 39 (65% Te), 40 (63% Te), 49 (64% Te), 49 (70% Te), 52 (64% Te), 61 (66% Te), 61 (67% Te), 64 (64% Te), 68 (60% Te), 83 (82% Te), 87 (60% Te), 95 (93% Te), 101 (92% Te), 103 (96% Te), 126 (51% Ga), 134 (59% Te), 144 (58% Ga), 146 (66% Ga), 148 (63% Ga), 151 (64% Ga), 151 (64% Ga), 157 (64% Ga), 157 (65% Ga), 160 (72% Ga), 181 (72% Ga), 190 (68% Ga), 196 (76% Ga), 197 (73% Ga), 199 (82% Ga), 244 (96% Ga), 253 (95% Ga), 262 (93% Ga). In a polar crystal these are the transverse frequencies.", "Each element's frequency in cm⁻¹, if one of its atoms moved in every primitive cell, all in step, with the other atoms held, as a root mean square over sites and directions: Ga 162 and Te 105. The root mean square of all the frequencies at Γ, with the three acoustic ones as zero, is 136 cm⁻¹."]}, "run_times": {"this_calculation": ["VASP, BEEF-vdW forces in one displaced cell for Γ phonons, 48 runs (12 atoms): from 3.0 min (60 k-points) to 18 min (225 k-points) on 16 vCPUs, summing to 7.2 h."]}}